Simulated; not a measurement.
{"material": "PtTeSe on MoTeS", "family": "stacked monolayers of transition-metal dichalcogenides", "design": {"first": "MoTeS", "second": "PtTeSe"}, "what": "The band offsets of one monolayer on another. The barrier for an electron is the second sheet's conduction edge less the first's, and for a hole the first's valence edge less the second's. Where a sheet's two faces are of different elements, the one named last faces the other sheet. A polar sheet's free structure may be given either way up. No sheet's stability was tested. Structures are Cartesian, in Å.", "method": "Each free sheet is relaxed in r²SCAN+rVV10 within its structure type, after a rough relaxation in PBEsol. Its band edges against the vacuum are HSE06's, with r²SCAN's shift by spin–orbit coupling. A slightly strained common cell, relaxed in r²SCAN+rVV10, adds the dipole that joining makes. It stands for a twisted or incommensurate stack, on which the spacing and binding depend. The sheets' mixing of states and screening of each other are left out, as are excitons, and an alloy is one ordered cell. All is in VASP, without spin polarisation.", "check_against_measurements": {"summary": "Five measured barriers for electrons, all between dichalcogenides of Mo, W or Pt, were missed by 0.07 eV on average, and the difference between two that share a sheet by 0.13 eV, against 0.29 for predicting no change. Three are differences of excitons' energies that neglect their binding, so are probably too small (Baranowski 2017, Catanzaro 2023, Zhao 2024), one is converted from a valence offset (Li 2021, with Goryca 2019's gaps), and the only one from tunnelling spectra was missed by 0.26 eV (Zhang 2025). No polar sheet, no sheet of Zr, Hf or Pd, and no gap or binding energy was checked.", "properties": {"barrier for electrons": {"bar": "missed, with only five measured junctions and four independent changes, where it asks for six of each (their error in a change was 0.13 eV, against 0.29 for predicting none)", "least_change_taken_as_resolved": "0.3 eV"}}, "failed": {"barrier for holes": "an error in a change of 1.12 eV, against a bar of 0.35 and 1.07 for predicting no change, mostly through three doubtful measurements among nine"}}, "caution": "Some of these results are doubtful; see the notes after them.", "first": {"name": "MoTeS", "formula": "MoTeS", "structure_type": "trigonal prisms, like MoS₂", "edges_against_the_facing_vacuum_eV": {"r2SCAN": {"valence": -6.036, "conduction": -4.918}, "HSE06": {"valence": -6.316, "conduction": -4.807}, "HSE06_with_spin_orbit_shift": {"valence": -6.302, "conduction": -4.812}}, "edges_in_this_cell's_zone": ["0.06 Å⁻¹ from Γ", "K"], "gap_eV": 1.49, "least_direct_gap_eV": 1.747, "vacuum_rise_from_far_to_facing_side_eV": 1.564, "before_relaxing": {"symbols": ["S", "Mo", "Te"], "cell": [[3.1571, 0.0, 0.0], [-1.57855, 2.734129, 0.0], [0.0, 0.0, 17.622371]], "positions": [[-0.0, 1.822753, 7.0], [0.0, 0.0, 8.576602], [-0.0, 1.822753, 10.622371]]}, "relaxed": {"symbols": ["S", "Mo", "Te"], "cell": [[3.353592, 0.0, 0.0], [-1.676796, 2.904296, 0.0], [0.0, 0.0, 17.358721]], "positions": [[-0.0, 1.936197, 7.0], [-0.0, 0.0, 8.468787], [-0.0, 1.936197, 10.358721]]}}, "second": {"name": "PtTeSe", "formula": "PtTeSe", "structure_type": "octahedra, like CdI₂", "edges_against_the_facing_vacuum_eV": {"r2SCAN": {"valence": -5.848, "conduction": -4.722}, "HSE06": {"valence": -5.997, "conduction": -4.565}, "HSE06_with_spin_orbit_shift": {"valence": -5.727, "conduction": -4.596}}, "edges_in_this_cell's_zone": ["Γ", "0.82 Å⁻¹ from Γ"], "gap_eV": 1.131, "least_direct_gap_eV": 1.656, "vacuum_rise_from_far_to_facing_side_eV": 0.883, "before_relaxing": {"symbols": ["Se", "Pt", "Te"], "cell": [[3.6608, 0.0, 0.0], [-1.8304, 3.170346, 0.0], [0.0, 0.0, 17.188142]], "positions": [[-0.0, 2.113564, 7.0], [0.0, 0.0, 8.444454], [1.8304, 1.056782, 10.188142]]}, "relaxed": {"symbols": ["Se", "Pt", "Te"], "cell": [[3.832608, 0.0, 0.0], [-1.916304, 3.319136, 0.0], [0.0, 0.0, 16.727501]], "positions": [[-0.0, 2.212757, 7.0], [-0.0, 0.0, 8.309944], [1.916304, 1.106379, 9.727501]]}}, "alignment": "type II, with electrons in MoTeS and holes in PtTeSe, 0.95 eV apart", "barriers_from_first_into_second_eV": {"electron": 0.177, "hole": -0.535}, "stack": {"principal_strains": [[-0.0051, -0.0051], [0.0052, 0.0052]], "spacing_A": 3.313, "rigid_binding_meV_per_A2": 16.5, "rise_of_second_sheet_by_the_dipole_eV": -0.04, "before_relaxing": {"symbols": ["S", "Mo", "Te", "S", "Mo", "Te", "S", "Mo", "Te", "S", "Mo", "Te", "Se", "Pt", "Te", "Se", "Pt", "Te", "Se", "Pt", "Te"], "cell": [[6.672817, 0.0, 0.0], [-3.336409, 5.778829, 0.0], [0.0, 0.0, 23.425222]], "positions": [[-0.0, 1.926276, 10.358721], [0.0, 0.0, 8.889934], [-0.0, 1.926276, 7.0], [-1.668204, 4.815691, 10.358721], [-1.668204, 2.889415, 8.889934], [-1.668204, 4.815691, 7.0], [3.336408, 1.926276, 10.358721], [3.336408, 0.0, 8.889934], [3.336408, 1.926276, 7.0], [1.668204, 4.815691, 10.358721], [1.668204, 2.889415, 8.889934], [1.668204, 4.815691, 7.0], [1.422136, 2.096277, 13.697721], [0.31, 4.022553, 15.007665], [-0.802136, 2.096276, 16.425222], [4.758544, 0.17, 13.697721], [3.646408, 2.096276, 15.007665], [2.534272, 0.17, 16.425222], [-1.914273, 4.022553, 13.697721], [0.31, 0.17, 15.007665], [2.534272, 4.022552, 16.425222]]}, "relaxed": {"symbols": ["S", "Mo", "Te", "S", "Mo", "Te", "S", "Mo", "Te", "S", "Mo", "Te", "Se", "Pt", "Te", "Se", "Pt", "Te", "Se", "Pt", "Te"], "cell": [[6.672817, 0.0, 0.0], [-3.336409, 5.778829, 0.0], [0.0, 0.0, 23.393718]], "positions": [[-0.004931, 1.926503, 10.376132], [-0.000773, 0.0002, 8.898372], [-0.000208, 1.92614, 7.001028], [-1.665397, 4.822266, 10.366624], [-1.668621, 2.890769, 8.898641], [-1.668057, 4.815938, 7.0], [3.338171, 1.927176, 10.380172], [3.338372, 0.000866, 8.897905], [3.336744, 1.926255, 7.001212], [1.669514, 4.808312, 10.37227], [1.668003, 2.887088, 8.898408], [1.668445, 4.815533, 7.000551], [1.428693, 2.097312, 13.683204], [0.309637, 4.021768, 14.983294], [-0.799982, 2.096353, 16.392102], [4.755669, 0.178884, 13.685104], [3.645876, 2.096054, 14.991079], [2.532642, 0.167485, 16.393718], [-1.917906, 4.012862, 13.690846], [0.309351, 0.170484, 14.981794], [2.533206, 4.024938, 16.393209]]}}, "notes_on_the_results": {"warnings": ["One barrier is too near zero for this method to settle the type of alignment."]}, "run_times": ["r²SCAN+rVV10 relaxation of a free sheet in VASP, on 10×10 k-points (3 atoms): 472 s on 16 vCPUs (Intel Xeon).", "r²SCAN and HSE06 bands of a free sheet in VASP, on 18×18 k-points (3 atoms): 262 s on 16 vCPUs (Intel Xeon).", "r²SCAN bands of a free sheet with spin–orbit coupling in VASP, on 36×36 k-points (3 atoms): 470 s on 16 vCPUs (Intel Xeon).", "r²SCAN+rVV10 relaxation of a free sheet in VASP, on 8×8 k-points (3 atoms): 278 s on 16 vCPUs (AMD EPYC).", "r²SCAN and HSE06 bands of a free sheet in VASP, on 12×12 k-points (3 atoms): 87 s on 16 vCPUs (Intel Xeon).", "r²SCAN bands of a free sheet with spin–orbit coupling in VASP, on 24×24 k-points (3 atoms): 518 s on 16 vCPUs (AMD EPYC).", "r²SCAN+rVV10 search for the stack's spacing in VASP, on 3×3 k-points (21 atoms): 175 s on 16 vCPUs (AMD EPYC).", "r²SCAN+rVV10 relaxation of the stack in VASP, on 3×3 k-points (21 atoms): 344 s on 16 vCPUs (AMD EPYC).", "r²SCAN+rVV10 energy and dipole of the stack in VASP, on 3×3 k-points (21 atoms): 189 s on 16 vCPUs (AMD EPYC).", "r²SCAN+rVV10 energy and dipole of the stack's lower sheet in VASP, on 3×3 k-points (12 atoms): 126 s on 16 vCPUs (AMD EPYC).", "r²SCAN+rVV10 energy and dipole of the stack's upper sheet in VASP, on 3×3 k-points (9 atoms): 119 s on 16 vCPUs (AMD EPYC)."]}